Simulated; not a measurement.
{"formula": "C21H40N8O11", "space_group": "P1", "property": "Bader charges", "method": {"name": "r²SCAN+rVV10, with Bader's analysis of the density", "program": "our DFT code", "known_error": "In our tests on over 100 crystals, our DFT code's and VASP's mean charges of an element differed by 0.01 e in the median, and by about 0.3 e at most, in perchlorates, where our DFT code's match a calculation with all the electrons."}, "notes": ["Sites are numbered by element in the order of the structure's list, and are given only where an element's atoms differ by 0.05 e or more.", "A Bader charge is not an oxidation state: in a salt it's usually smaller, and in an alloy it also counts how the atoms share the space.", "Our own script averages the atoms' charges, and gives any maximum of the density on a bond between two like atoms of a non-metal or metalloid to those atoms.", "The remaining notes are on the crystal's structure and ground state.", "In a crystal of molecules, the gap in r²SCAN+rVV10 was typically 35 to 45% narrower than by G₀W₀ in our tests."], "values": {"mean_charges_e": {"C": 0.69, "H": 0.25, "O": -1.26, "N": -1.33}, "charges_of_unlike_sites_e": {"C1": 0.0, "C2": 0.41, "C3": 1.51, "C4": -0.08, "C5": 1.54, "C6": 0.02, "C7": 1.54, "C8": 0.34, "C9": 0.4, "C10": 1.55, "C11": -0.01, "C12": 1.53, "C13": 0.01, "C14": 0.38, "C15": 0.31, "C16": 1.52, "C17": -0.01, "C18": -0.02, "C19": 0.39, "C20": 1.54, "C21": 1.55, "H1": 0.47, "H2": 0.51, "H3": 0.06, "H4": 0.61, "H5": 0.06, "H6": 0.51, "H7": 0.06, "H8": 0.07, "H9": 0.04, "H10": 0.11, "H11": 0.09, "H12": 0.04, "H13": 0.08, "H14": 0.46, "H15": 0.52, "H16": 0.07, "H17": 0.01, "H18": 0.04, "H19": 0.48, "H20": 0.5, "H21": 0.52, "H22": 0.07, "H23": 0.5, "H24": 0.04, "H25": 0.08, "H26": 0.04, "H27": 0.02, "H28": 0.61, "H29": 0.07, "H30": 0.04, "H31": 0.03, "H32": 0.05, "H33": 0.62, "H34": 0.04, "H35": 0.64, "H36": 0.1, "H37": 0.07, "H38": 0.5, "H39": 0.62, "H40": 0.63, "N1": -1.33, "N2": -1.35, "N3": -1.34, "N4": -1.32, "N5": -1.38, "N6": -1.3, "N7": -1.26, "N8": -1.33}, "mean_basin_volumes_Å3": {"C": 6.9, "H": 4.8, "O": 17.9, "N": 14.3}}, "structure": {"cell": {"a": 7.437, "b": 8.992, "c": 10.314, "alpha": 86.31, "beta": 78.66, "gamma": 79.66}, "sites": [["C", "1a", 0, 0, 0], ["C", "1a", -0.007, 0.6108, 0.3352], ["C", "1a", 0.1513, 0.6359, 0.5136], ["C", "1a", 0.1747, 0.5912, 0.6525], ["C", "1a", 0.3104, 0.2122, 0.136], ["C", "1a", 0.3247, 0.2358, 0.3757], ["C", "1a", 0.3799, 0.5867, 0.9864], ["C", "1a", 0.3837, 0.1331, 0.2563], ["C", "1a", 0.4008, 0.3237, 0.9129], ["C", "1a", 0.4465, 0.9215, 0.6554], ["C", "1a", 0.4792, 0.4712, 0.8853], ["C", "1a", 0.4753, 0.2206, 0.7949], ["C", "1a", 0.4813, 0.3284, 0.3583], ["C", "1a", 0.6032, 0.9709, 0.7103], ["C", "1a", 0.6546, 0.2107, 0.3141], ["C", "1a", 0.6929, 0.0009, 0.1561], ["C", "1a", 0.7334, 0.8337, 0.7526], ["C", "1a", 0.8345, 0.5351, 0.3129], ["C", "1a", 0.9059, 0.9802, 0.1434], ["C", "1a", 0.9411, 0.7806, 0.3113], ["C", "1a", 0.9459, 0.156, 0.9427], ["H", "1a", -0.0082, 0.2804, 0.7729], ["H", "1a", 0.0522, 0.7519, 0.1163], ["H", "1a", 0.0495, 0.5586, 0.7131], ["H", "1a", 0.1087, -0.0169, 0.5996], ["H", "1a", 0.1197, 0.5694, 0.2639], ["H", "1a", 0.1447, 0.1073, 0.7788], ["H", "1a", 0.1512, 0.9745, 0.9912], ["H", "1a", 0.2116, 0.6849, 0.6981], ["H", "1a", 0.1865, 0.302, 0.3777], ["H", "1a", 0.2495, 0.3481, 0.9213], ["H", "1a", 0.2875, 0.4941, 0.6493], ["H", "1a", 0.3214, 0.1663, 0.4665], ["H", "1a", 0.3285, 0.0273, 0.2745], ["H", "1a", 0.4308, 0.7378, 0.1085], ["H", "1a", 0.4039, 0.81, 0.501], ["H", "1a", 0.4554, 0.5177, 0.7886], ["H", "1a", 0.4663, 0.4172, 0.2814], ["H", "1a", 0.4873, 0.381, 0.4491], ["H", "1a", 0.5337, 0.0328, 0.9132], ["H", "1a", 0.5759, 0.2364, 0.0461], ["H", "1a", 0.6287, 0.6265, 0.0232], ["H", "1a", 0.6288, 0.4497, 0.8827], ["H", "1a", 0.6327, 0.8494, 0.4899], ["H", "1a", 0.6651, 0.7755, 0.8392], ["H", "1a", 0.6815, 0.0322, 0.6301], ["H", "1a", 0.7064, 0.151, 0.3988], ["H", "1a", 0.7043, 0.581, 0.378], ["H", "1a", 0.7223, 0.3272, 0.6242], ["H", "1a", 0.7664, 0.2578, 0.25], ["H", "1a", 0.7804, 0.7552, 0.6719], ["H", "1a", 0.8556, 0.8691, 0.7763], ["H", "1a", 0.8166, 0.5509, 0.2103], ["H", "1a", 0.875, 0.4336, 0.9833], ["H", "1a", 0.868, 0.4145, 0.3352], ["H", "1a", 0.9146, 0.2292, 0.5786], ["H", "1a", 0.9444, 0.0597, 0.2038], ["H", "1a", 0.9638, 0.9178, 0.9399], ["H", "1a", 0.9539, 0.4995, 0.5244], ["H", "1a", 0.998, 0.5591, 0.9732], ["H", "1a", 0.9891, 0.9691, 0.4933], ["O", "1a", 0.0215, 0.0404, 0.5481], ["O", "1a", 0.1426, 0.2356, 0.1356], ["O", "1a", 0.2068, 0.6182, 0.0087], ["O", "1a", 0.2459, 0.7207, 0.4413], ["O", "1a", 0.2828, 0.9382, 0.7173], ["O", "1a", 0.4798, 0.2743, 0.6808], ["O", "1a", 0.6243, 0.9237, 0.0896], ["O", "1a", 0.8145, 0.2479, 0.0019], ["O", "1a", 0.8587, 0.8676, 0.4012], ["O", "1a", 0.8544, 0.332, 0.6053], ["O", "1a", 0.8786, 0.54, 0.9591], ["N", "1a", 0.0226, 0.5775, 0.4687], ["N", "1a", 0.0435, 0.189, 0.8255], ["N", "1a", 0.4399, 0.2535, 0.0363], ["N", "1a", 0.4867, 0.6513, 0.0472], ["N", "1a", 0.4986, 0.8564, 0.5393], ["N", "1a", 0.532, 0.0732, 0.819], ["N", "1a", 0.587, 0.1044, 0.2396], ["N", "1a", 0.9756, 0.8269, 0.1854]], "relaxed_in": "r²SCAN+rVV10", "starting_structure": "a measured one from the Crystallography Open Database"}, "ground_state": {"method": "r²SCAN+rVV10", "program": "our DFT code", "energy_above_hull_meV_per_atom": 109, "magnetic_order": "none"}, "notes_on_the_results": {"notes": ["The basins leave out 3% of the cell, where the density is under 0.001 electrons per bohr³.", "The remaining notes are on the crystal's structure and ground state.", "Its volume ends 5% smaller than in the measured structure from which it began. The calculation leaves out thermal and zero-point expansion."]}, "run_times": {"this_property": ["Our DFT code, r²SCAN+rVV10 single point with Bader charges (80 atoms, 60 k-points): 94 s on 16 vCPUs (Intel Xeon)."]}}